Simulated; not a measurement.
{"formula": "Y3In5S12", "space_group": "P2_1/m", "property": "effective masses", "method": {"name": "r²SCAN without spin–orbit coupling or phonons, as the bare bands' conductivity masses, averaged over each edge's carriers at 300 K", "program": "The DFT code and BoltzTraP2 26.3.1", "known_error": "We have no test on bands as narrow as its holes', whose masses depend strongly on the functional, and whose real carriers often hop as small polarons, while in our tests the electrons' masses of 12 semiconductors were 8% off HSE06's."}, "notes": ["A carrier's mass is the harmonic mean over directions.", "The distance to the next band is the least at one k-point, among the states within 0.1 eV of the edge.", "Coordinates of k are in the reciprocal axes of the conventional cell.", "The remaining notes are on the crystal's structure and ground state.", "The gap in r²SCAN is typically 20 to 30% too narrow, by our tests."], "caution": "Some of these results are doubtful; see the notes after them.", "structure": {"cell": {"a": 10.954, "b": 3.889, "c": 21.321, "beta": 96.06}, "sites": [["Y", "2e", 0.0294, 0.25, 0.4119], ["Y", "2e", 0.7131, 0.25, 0.7149], ["Y", "2e", 0.9149, 0.25, 0.2352], ["In", "2e", 0.2396, 0.25, 0.9413], ["In", "2e", 0.3507, 0.25, 0.6666], ["In", "2e", 0.5446, 0.25, 0.1745], ["In", "2e", 0.6509, 0.25, 0.527], ["In", "2e", 0.8339, 0.25, 0.8859], ["S", "2e", 0.0602, 0.25, 0.8591], ["S", "2e", 0.1347, 0.25, 0.038], ["S", "2e", 0.1647, 0.25, 0.2106], ["S", "2e", 0.2785, 0.25, 0.3875], ["S", "2e", 0.2918, 0.25, 0.7827], ["S", "2e", 0.4215, 0.25, 0.5526], ["S", "2e", 0.4866, 0.25, 0.2903], ["S", "2e", 0.6073, 0.25, 0.8424], ["S", "2e", 0.6206, 0.25, 0.0623], ["S", "2e", 0.7989, 0.25, 0.3491], ["S", "2e", 0.8759, 0.25, 0.5087], ["S", "2e", 0.9633, 0.25, 0.6842]], "relaxed_in": "r²SCAN", "starting_structure": "a calculated one from the Materials Cloud three-dimensional crystals database, as copied in the data set Massive Atomic Diversity"}, "values": {"electron_mass_mₑ": 0.9, "electron_masses_by_direction_mₑ": {"along b": 0.54, "along [10−1]": 0.76, "at 27° from the normal to the bc plane": 6.2}, "electron_density_of_states_mass_mₑ": 1.4, "effective_density_of_conduction_states_at_300_K_per_cm3": 4.2e+19, "conduction_bottom_at": "zone-boundary point k = (0, 0, 0.5)", "distance_to_the_next_conduction_band_eV": 0.02, "hole_mass_mₑ": 3.0, "hole_masses_by_direction_mₑ": {"along b": 1.2, "at 19° from the normal to the ab plane": 11, "at 19° from a": 17}, "hole_density_of_states_mass_mₑ": 5.4, "effective_density_of_valence_states_at_300_K_per_cm3": 3.1e+20, "valence_top_at": "near k = (0.39, 0.14, 0.22)", "distance_to_the_next_valence_band_eV": 0.02}, "ground_state": {"method": "r²SCAN", "program": "dft", "energy_above_hull_meV_per_atom": 11, "magnetic_order": "none"}, "notes_on_the_results": {"notes": ["The valence band comes within 0.02 eV of its top at a point near k = (0, 0.14, 0.5) too.", "HSE06 puts the conduction bottom at Γ, so the electrons' masses may differ from these.", "HSE06 puts the valence top near k = (0, 0.14, 0.5), so the holes' masses may differ from these."]}, "run_times": {"this_property": ["r²SCAN single point with band energies, 7 runs (40 atoms, 12 k-points): from 9 s (bands at 1 k-point) to 2.0 min (bands at 320 k-points) on 16 vCPUs (AMD EPYC), summing to 7.6 min.", "BoltzTraP2, band interpolation and Boltzmann transport (40 atoms, 14 bands, 402 irreducible k-points): 15 s on 4 vCPUs (AMD EPYC).", "Together these used 2.0 vCPU-hours."]}}